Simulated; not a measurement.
{"formula": "Na2AgUSe4", "space_group": "P2/m", "property": "band gap", "method": {"name": "HSE06, without phonons or spin–orbit coupling", "program": "dft", "known_error": "We have no test on such magnets, and in our tests on four magnetic dioxides of actinides HSE06 missed the measured gap by 0.3 eV on average."}, "notes": ["Whether the gap is direct is judged in the zone of the magnetic cell, which is twice as large as the crystal's primitive cell and folds its bands.", "HSE06 with spin–orbit coupling isn't set up here for magnets.", "Spin–orbit coupling, which is left out, splits a partly filled f shell, and may change this gap markedly.", "The remaining notes are on the crystal's structure and ground state.", "A partly filled 5f shell has several states in r²SCAN, and a calculation can end in one that is up to 0.1 eV per atom above the lowest, with another gap and another ranking of the magnetic orders.", "The ground state's moments on uranium are the spins alone, without the orbital moments that spin–orbit coupling brings. The real moments on uranium, and their order, may be quite different, or they may vanish.", "r²SCAN puts the filled 5f levels of uranium too high and the empty ones too low, which can close a gap.", "r²SCAN+rVV10 can give a metal moments that are too large, or that the real one lacks, and can choose the wrong order."], "caution": "The crystal's structure or ground state is in some doubt; see the notes after the results.", "values": {"band_gap_eV": 0.4, "gap_type": "indirect", "least_direct_gap_eV": 0.49, "band_gap_with_spin_orbit_eV": null}, "structure": {"cell": {"a": 6.658, "b": 4.176, "c": 7.309, "beta": 108.07}, "sites": [["Na", "1a", 0, 0, 0], ["Na", "1e", 0.5, 0.5, 0], ["Ag", "1f", 0, 0.5, 0.5], ["U", "1g", 0.5, 0, 0.5], ["Se", "2m", 0.2574, 0, 0.7356], ["Se", "2n", 0.2574, 0.5, 0.2722]], "relaxed_in": "r²SCAN+rVV10", "starting_structure": "a calculated one from the Alexandria database"}, "ground_state": {"method": "r²SCAN+rVV10", "program": "dft", "energy_above_hull_meV_per_atom": 39, "band_gap_eV": 0.0, "band_gap_with_spin_orbit_eV": 0.0, "magnetic_order": "antiferromagnetic", "kind_of_order_is_decided_in_this_method": false}, "notes_on_the_results": {"notes": ["The remaining notes are on the crystal's structure and ground state.", "The magnetic order is undecided, since the lowest states are too close to rank with confidence."]}, "run_times": {"this_property": ["HSE06 single point with band energies, 3 runs (16 atoms, 40 k-points, spin-polarised): from 10 min (bands at 5 k-points) to 68 min (bands at 7 k-points) on 32 vCPUs (Intel Xeon), summing to 99 min.", "PBEsol+U single point, 2 runs (16 atoms, 8 k-points, spin-polarised): 35 to 40 s each on 4 vCPUs (Intel Xeon).", "PBEsol+U search for the lowest filling of the orbitals (16 atoms, 8 k-points, spin-polarised, light settings): 17 min on 4 vCPUs (Intel Xeon).", "Together these used 54 vCPU-hours."]}}